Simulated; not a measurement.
{"formula": "Na2W2O7", "space_group": "Cmce", "property": "relaxed structure and ground state", "method": {"name": "PBEsol", "program": "dft", "in_general": "The crystal is relaxed with density functional theory in a plane-wave PAW code, using PBEsol, a GGA functional, with spin. DFT starts from a learned potential's guess (PET-MAD or PET-OMat) where that lies near the starting structure, and from the starting structure too where the guess goes far. A few collinear magnetic orders are tried wherever a moment survives, and the relaxation keeps the starting symmetry unless such an order lowers it. All this is at 0 K, for perfectly ordered crystals, without zero-point energy, spin–orbit coupling, a Hubbard U or long-range dispersion forces."}, "structure": {"cell": {"a": 7.224, "b": 11.919, "c": 14.794}, "sites": [["Na", "8d", 0.2509, 0, 0], ["Na", "8f", 0, 0.169, 0.3455], ["W", "8e", 0.25, 0.4116, 0.25], ["W", "8f", 0, 0.247, 0.5863], ["O", "8f", 0, 0.1232, 0.0306], ["O", "8f", 0, 0.1254, 0.7812], ["O", "8f", 0, 0.14, 0.503], ["O", "16g", 0.2016, 0.0038, 0.3388], ["O", "16g", 0.2031, 0.2338, 0.6566]], "relaxed_in": "PBEsol", "starting_structure": "a measured one from the Crystallography Open Database", "before_relaxation": {"space_group": "Cmce", "cell": {"a": 7.216, "b": 11.899, "c": 14.716}, "sites": [["Na", "8d", 0.2493, 0, 0], ["Na", "8f", 0, 0.1741, 0.3443], ["W", "8e", 0.25, 0.4139, 0.25], ["W", "8f", 0, 0.2469, 0.5854], ["O", "8f", 0, 0.1245, 0.0289], ["O", "8f", 0, 0.1256, 0.7816], ["O", "8f", 0, 0.141, 0.5019], ["O", "16g", 0.1991, 0.0073, 0.3361], ["O", "16g", 0.2042, 0.2323, 0.6554]]}}, "values": {"volume_Å3_per_atom": 14.48, "density_g_per_cm3": 5.48, "formation_energy_eV_per_atom": -2.192, "band_gap_eV": 3.91, "least_direct_gap_eV": 3.92, "magnetic_order": "none"}, "measured": ["Measured at an unlisted temperature: a = 7.216 Å, b = 11.899 Å and c = 14.716 Å (Okada et al., Acta Crystallographica B 31, 1200, 1975; COD 2106575). The relaxed volume is 0.8% larger. In the measured cell, the relaxed fractional coordinates put every atom within 0.07 Å of its measured place."], "notes_on_the_results": {"notes": ["Relaxed Na₂W₂O₇: space group Cmce, 44 atoms in the primitive cell, 14.48 Å³ per atom, 5.48 g/cm³", "Neighbours: Na1 has 6 O (2 at 2.38, 2 at 2.41 and 2 at 2.45 Å) [NaO₆ octahedron, angles 81 to 108°]. Na2 has 6 O at 2.36 to 2.63 Å. W1 has 6 O (2 at 1.75, 2 at 1.92 and 2 at 2.24 Å) [WO₆ octahedron, uneven bonds, angles 79 to 102°]. W2 has 4 O (1 at 1.75, 1 at 1.77 and 2 at 1.81 Å) [WO₄ tetrahedron]. O1 and O4 have 1 W at 1.75 Å and 2 Na at 2.38 to 2.45 Å. O2 has 2 W at 1.92 Å (141° apart) and 1 Na at 2.63 Å. O3 has 1 W at 1.77 Å and 3 Na (1 at 2.36 and 2 at 2.45 Å). O5 has 2 W at 1.81 and 2.24 Å and 1 Na at 2.44 Å. The shortest Na–Na distance is 3.54 Å, W–W 3.56 Å and Na–W 3.68 Å.", "Formation energy: −2.192 eV per atom, from bcc Na (space group Im-3m), bcc W (space group Im-3m) and O₂ molecules.", "Magnetism: no moments survive from a start with parallel spins.", "Band gap (PBEsol): 3.91 eV, indirect, from a point near k = (0.67, 0, 0) to a point near k = (0.5, 0, 0.11). At their nearest, the two edges' k-points lie 0.15 Å⁻¹ apart. The least direct gap is 3.92 eV, at a point near k = (0.5, 0, 0). Here k is in the reciprocal axes of the conventional cell."]}, "run_times": {"this_calculation": ["The learned potential PET-MAD, first guess at the structure, which DFT may not use (44 atoms): 14 s on 4 vCPUs (AMD EPYC).", "PBEsol single point (44 atoms, 16 k-points, spin-polarised): 21 s on 4 vCPUs (AMD EPYC).", "PBEsol single point (44 atoms, 64 k-points): 13 s on 16 vCPUs (AMD EPYC).", "PBEsol relaxation (44 atoms, 16 k-points, 7 steps): 11 s on 16 vCPUs (AMD EPYC).", "PBEsol single point with band energies, 2 runs (44 atoms, 16 k-points): 14 s (bands at 48 k-points) and 15 s (bands at 36 k-points) on 16 vCPUs (AMD EPYC).", "Together these used 16 vCPU-minutes."]}}